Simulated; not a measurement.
{"formula": "Rb3Y3HfS8", "space_group": "R-3m", "property": "electric field gradients and quadrupole couplings", "method": {"name": "r²SCAN+rVV10", "program": "dft", "known_error": "In our tests on 74 crystals, 83 quadrupole couplings of various elements lay typically 10% from the measured ones, and within 25% four times in five, though small ones can be far off."}, "notes": ["The gradients are for atoms at rest. Vzz is the tensor's principal value of largest size. A coupling is the size of eQVzz/h, for the isotope's tabulated quadrupole moment Q (Stone, IAEA, INDC(NDS)-0833, 2021). A site's number counts its element's sites in the structure's order.", "Spin–orbit coupling is left out, which can move the gradients at and beside Hf. In our tests it moved some heavy elements' by next to nothing, and Bi's in Bi₂Se₃ by over half.", "The remaining notes are on the crystal's structure and ground state.", "The gap in r²SCAN+rVV10 is typically 20 to 30% too narrow, by our tests."], "values": {"sites": {"Rb": {"Vzz_1e21_V_per_m2": -7.07, "asymmetry": 0.35, "Vzz_axis": "along c", "isotope": "87Rb", "quadrupole_coupling_size_MHz": 22.8, "highest_NQR_line_MHz": 11.6}, "Y": {"Vzz_1e21_V_per_m2": 3.02, "asymmetry": 0.2}, "Hf": {"Vzz_1e21_V_per_m2": 2.59, "asymmetry": 0.0, "isotope": "177Hf", "quadrupole_coupling_size_MHz": 211, "highest_NQR_line_MHz": 45.3}, "S1": {"Vzz_1e21_V_per_m2": 0.84, "asymmetry": 0.0, "isotope": "33S", "quadrupole_coupling_size_MHz": 1.42, "highest_NQR_line_MHz": 0.709}, "S2": {"Vzz_1e21_V_per_m2": 1.91, "asymmetry": 0.22, "isotope": "33S", "quadrupole_coupling_size_MHz": 3.2, "highest_NQR_line_MHz": 1.61}}}, "structure": {"cell": {"a": 7.887, "c": 23.224}, "sites": [["Rb", "9d", 0.5, 0, 0.5], ["Y", "9e", 0.5, 0, 0], ["Hf", "3a", 0, 0, 0], ["S", "6c", 0, 0, 0.269], ["S", "18h", 0.1572, 0.8428, 0.0618]], "relaxed_in": "r²SCAN+rVV10", "starting_structure": "a calculated one from the Alexandria database"}, "ground_state": {"method": "r²SCAN+rVV10", "program": "dft", "energy_above_hull_meV_per_atom": 3, "magnetic_order": "none"}, "run_times": {"this_property": ["r²SCAN+rVV10 single point with electric field gradients (15 atoms, 100 k-points): 29 s on 4 vCPUs (AMD EPYC)."]}}